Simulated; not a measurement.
{"reaction": "SbCl3(CO) → SbCl3 + CO", "what": "Loss of CO from carbonyltrichloroantimony as a neutral molecule, in the gas", "ligands": {"CO": "carbonyl"}, "about": "Each species is calculated as one uncharged molecule in vacuum, in its lowest form found, whatever its form in a real solid, liquid or vapour. Molecules are chosen to fill series, and some have never been made.", "series": ["Loss of CO from MCl3(CO) as a neutral molecule, in the gas", "Loss of L from SbCl3L as a neutral molecule, in the gas"], "method": {"program": "The DFT code, in Gaussian basis sets, with all electrons and scalar relativity (X2C).", "structures": "Shapes, conformers and spins were searched with the learned potential OrbMol-v2. The lowest few of each spin were then relaxed in PBE0-D3(BJ), which also gave the harmonic vibrations. That used x2c-TZVPPall on C and H, and the energies' basis on other atoms.", "energies": "Single points on those structures, each with a search for lower electronic states, in x2c-TZVPPall (quadruple zeta from K on) with added diffuse functions, and with no counterpoise correction. Open shells are unrestricted, and so is a singlet where that lowers it. Each species has the spin that is lowest in ωB97M-V, which is the main method. ωB97M(2) is a double hybrid.", "CCSD(T)": "On restricted Hartree–Fock orbitals, in x2c-TZVPPall, plus MP2's change on going to x2c-QZVPPall with added diffuse functions. Hf to Hg instead have cc-pwCVTZ-PP and cc-pwCVQZ-PP, with core potentials. The valence is correlated, with any shells just under it, and the rest is frozen. It isn't extrapolated to a complete basis.", "thermal_terms": "An ideal gas at 1 bar, of rigid rotors with PBE0-D3(BJ)'s unscaled harmonic vibrations. The entropy of modes under about 100 cm⁻¹ is damped by Grimme's formula. Only one conformer counts, so entropies and free energies of floppy molecules are rough. All the methods share these terms, and the spin–orbit shift.", "charges_and_bond_orders": "Intrinsic charges and spin populations come from the DFT code's own form of intrinsic atomic orbitals, and bond orders are Wiberg–Mayer indices in similar orbitals.", "spin_orbit_coupling": "Its shift is that of self-consistent two-component PBE0, in a triple-zeta basis with spin–orbit core potentials on heavy atoms. A light degenerate radical has its first-order lowering instead, and a free F, Cl or Br atom has its hydride's shift plus that lowering (an atom's from the DFT code's built-in PBE atom)."}, "check_against_measurements": "This reaction counts as unchecked, as the check had too few cases like it. On 25 measured binding enthalpies of neutral ligands (mostly CO on transition metals, and amines and ethers on group 13), ωB97M-V is off by a mean of 13 kJ/mol (12%), and misses the marks that were set beforehand.", "check_of_the_search": "Of 139 random reactions that were searched again, with 2.5 times the effort and other random starts, 0 of 263 species and 2 of 32 saddles came out over 4 kJ/mol lower. The largest fall in a barrier was 41 kJ/mol (13%). The reaction enthalpies moved by a mean of 0.1 kJ/mol (0.04%). That leaves out 1 whose repeat hadn't ended.", "products_less_reactants": {"enthalpy_at_298_K_kJ_per_mol": {"ωB97M-V": 8.0, "PBE0-D3(BJ)": 9.3, "r²SCAN-D4": 6.9, "ωB97M(2)": 7.2, "CCSD(T)": 6.7}, "agreement": "The 5 values agree on its sign. They span 3 kJ/mol, or 32% of ωB97M-V's.", "its_parts_kJ_per_mol": {"ωB97M-V electronic energy": 12.0, "spin–orbit shift": 0.0, "PBE0-D3(BJ) zero-point energy": -2.3, "heating to 298 K": -1.7}, "PBE0-D3(BJ)_entropy_at_298_K_J_per_mol_K": 107, "ωB97M-V_Gibbs_energy_at_1_bar_kJ_per_mol": {"298 K": -24, "500 K": -49, "700 K": -73}, "D3(BJ)_dispersion's_part_of_PBE0's_value_kJ_per_mol": 6.4}, "the_broken_bond_in_PBE0-D3(BJ)": {"ligand": "CO", "binds": "not bonded to the centre", "distances_Å": {"Sb–C": 3.302}, "bond_order": 0.05, "ligand's_intrinsic_charge_e": 0.01, "ligand's_Bader_charge_e": 0.01, "electronic_energy_to_part_the_unrelaxed_fragments_kJ_per_mol": 13, "their_relaxation_afterwards_kJ_per_mol": {"the rest": 0, "the ligand": 0}}, "ceilings_on_the_rate": {"method": "A rough ceiling, as no path was searched: the equilibrium constant, times the rate at which the two products would rejoin if every collision of hard spheres 5 Å across did so, and at most kT/h. A barrier to rejoining, a change of spin or the need to line up makes the real rate lower, perhaps by powers of ten. It's the forward rate alone, in the high-pressure limit, so a small molecule at a reactor's pressure can be far slower, and a surface far faster. The rates aren't checked against measurements, and an error of 10 kJ/mol changes one 8-fold at 300 °C. The methods share their entropies, whose error can be tenfold too, and isn't in the spread.", "200 °C": "In every method it's at the cap that kT/h sets, 10^13.0 per s, so the energies don't limit it.", "300 °C": "In every method it's at the cap that kT/h sets, 10^13.1 per s, so the energies don't limit it.", "400 °C": "In every method it's at the cap that kT/h sets, 10^13.1 per s, so the energies don't limit it."}, "species": [{"species": "SbCl3(CO)", "name": "carbonyltrichloroantimony", "formula": "CCl3OSb", "spin": "singlet", "starts_relaxed": {"by the learned potential": 32, "by DFT, until clearly higher": 5}, "in_PBE0-D3(BJ)": {"bonds_to_the_centre": [{"ligand": "Cl", "count": 3, "distances_Å": {"Sb–Cl": 2.34}, "bond_order": 0.85, "relaxed_force_constant_N_per_m": 212, "ligand's_intrinsic_charge_e": -0.37}, {"ligand": "CO", "count": 1, "binds": "not bonded to the centre", "distances_Å": {"Sb–C": 3.302}, "bond_order": 0.05, "ligand's_intrinsic_charge_e": 0.01}], "angles_degrees": {"Cl–Sb–Cl": [97]}, "centre's_charge_e": {"intrinsic": 1.08, "Bader": 1.62}, "dipole_moment_D": 2.89, "highest_filled_level_eV": -8.49, "orbital_gap_eV": 6.52, "zero_point_energy_kJ_per_mol": 24.6, "entropy_at_298_K_J_per_mol_K": 428, "strongest_harmonic_infrared_bands_[cm⁻¹,km/mol]": [[109, 2], [150, 4], [356, 166], [380, 24], [2253, 100]], "atoms_Å": "Sb 0.000 0.000 0.000; Cl -1.445 -1.113 1.466; Cl -1.607 1.408 -0.953; Cl 0.849 1.526 1.556; C 1.726 2.171 -1.791; O 2.087 3.154 -2.192"}}, {"species": "SbCl3", "name": "antimony trichloride", "formula": "Cl3Sb", "spin": "singlet", "starts_relaxed": {"by the learned potential": 16, "by DFT, until clearly higher": 3}, "in_PBE0-D3(BJ)": {"bonds_to_the_centre": [{"ligand": "Cl", "count": 3, "distances_Å": {"Sb–Cl": 2.334}, "bond_order": 0.87, "relaxed_force_constant_N_per_m": 217, "ligand's_intrinsic_charge_e": -0.36}], "angles_degrees": {"Cl–Sb–Cl": [97]}, "centre's_charge_e": {"intrinsic": 1.07, "Bader": 1.61}, "dipole_moment_D": 2.52, "highest_filled_level_eV": -8.58, "orbital_gap_eV": 6.59, "zero_point_energy_kJ_per_mol": 8.9, "entropy_at_298_K_J_per_mol_K": 338, "strongest_harmonic_infrared_bands_[cm⁻¹,km/mol]": [[120, 2], [149, 4], [361, 160], [384, 23]], "atoms_Å": "Sb 0.000 0.000 0.000; Cl -1.268 1.504 1.255; Cl 0.190 1.301 -1.928; Cl 2.081 0.519 0.920"}}, {"species": "CO", "name": "carbon monoxide", "formula": "CO", "smiles": "[C-]#[O+]", "spin": "singlet"}], "notes_on_the_results": {"remarks": ["In the lowest form found, CO is only loosely held, over 1.3 times the sum of the covalent radii from the centre."]}, "run_times": ["search over shapes, conformers and spins, with the learned potential OrbMol-v2, 3 runs (2 to 6 atoms): 11 to 40 s each on 4 vCPUs (AMD EPYC, Intel Xeon).", "PBE0-D3(BJ) relaxations and vibrations, in the DFT code, 3 runs (2 to 6 atoms): 6 to 505 s each on 4 vCPUs (AMD EPYC).", "single points in four functionals, with PBE0's charges and bond orders, in the DFT code, 3 runs (2 to 6 atoms): 9 to 57 s each on 4 vCPUs (AMD EPYC).", "PBE0 single points without and with spin–orbit coupling, in the DFT code, 3 runs (2 to 6 atoms): 3 to 12 s each on 4 vCPUs (AMD EPYC).", "CCSD(T) in a triple-zeta basis, and MP2 in a quadruple-zeta one, in the DFT code (6 atoms): 43 s on 16 vCPUs (AMD EPYC).", "CCSD(T) in a triple-zeta basis, and MP2 in a quadruple-zeta one, in the DFT code (4 atoms): 18 s on 8 vCPUs (AMD EPYC).", "CCSD(T) in a triple-zeta basis, and MP2 in a quadruple-zeta one, in the DFT code (2 atoms): 3 s on 4 vCPUs (AMD EPYC).", "PBE0-D3(BJ) single points of the two unrelaxed fragments, in the DFT code (4 atoms): 7 s on 4 vCPUs (AMD EPYC)."]}